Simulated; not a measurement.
{"reaction": "Ti(NMe2)3(hfac) → Ti(NMe2)3 + hfac", "what": "Loss of hfac from tris(dimethylamido)(hexafluoroacetylacetonato)titanium as a radical, in the gas", "ligands": {"NMe2": "dimethylamido", "hfac": "hexafluoroacetylacetonato"}, "about": "Each species is calculated as one uncharged molecule in vacuum, in its lowest form found, whatever its form in a real solid, liquid or vapour. Molecules are chosen to fill series, and some have never been made.", "series": ["Loss of hfac from M(NMe2)3(hfac) as a radical, in the gas", "Loss of X from Ti(NMe2)3X as a radical, in the gas"], "method": {"program": "The DFT code, in Gaussian basis sets, with all electrons and scalar relativity (X2C).", "structures": "Shapes, conformers and spins were searched with the learned potential OrbMol-v2. The lowest few of each spin were then relaxed in PBE0-D3(BJ), which also gave the harmonic vibrations. That used x2c-TZVPPall on C and H, and the energies' basis on other atoms.", "energies": "Single points on those structures, each with a search for lower electronic states, in x2c-TZVPPall (quadruple zeta from K on) with added diffuse functions, and with no counterpoise correction. Open shells are unrestricted, and so is a singlet where that lowers it. Each species has the spin that is lowest in ωB97M-V, which is the main method. ωB97M(2) is a double hybrid. Its second-order term can fail badly for a partly filled d shell, above all in the first row.", "thermal_terms": "An ideal gas at 1 bar, of rigid rotors with PBE0-D3(BJ)'s unscaled harmonic vibrations. The entropy of modes under about 100 cm⁻¹ is damped by Grimme's formula. Only one conformer counts, so entropies and free energies of floppy molecules are rough. All the methods share these terms, and the spin–orbit shift.", "charges_and_bond_orders": "Intrinsic charges and spin populations come from the DFT code's own form of intrinsic atomic orbitals, and bond orders are Wiberg–Mayer indices in similar orbitals.", "spin_orbit_coupling": "Only degenerate radicals' first-order lowering is counted, from their PBE0 orbitals, or for a free atom from the DFT code's built-in PBE atom."}, "check_against_measurements": "This reaction counts as unchecked, as the check had too few cases like it. On 30 measured transition metals' bond enthalpies (nearly all to F, Cl or methyl, and none of them to Zr or Hf), ωB97M-V is off by a mean of 18 kJ/mol (4.8%), and passes the marks that were set beforehand.", "check_of_the_search": "Of 139 random reactions that were searched again, with 2.5 times the effort and other random starts, 0 of 263 species and 2 of 32 saddles came out over 4 kJ/mol lower. The largest fall in a barrier was 41 kJ/mol (13%). The reaction enthalpies moved by a mean of 0.1 kJ/mol (0.04%). That leaves out 1 whose repeat hadn't ended.", "products_less_reactants": {"enthalpy_at_298_K_kJ_per_mol": {"ωB97M-V": 449.5, "PBE0-D3(BJ)": 452.2, "r²SCAN-D4": 476.3, "ωB97M(2)": 483.1}, "agreement": "The 4 values agree on its sign. They span 34 kJ/mol, or 7% of ωB97M-V's.", "its_parts_kJ_per_mol": {"ωB97M-V electronic energy": 462.0, "spin–orbit shift": 0.0, "PBE0-D3(BJ) zero-point energy": -14.4, "heating to 298 K": 1.9}, "PBE0-D3(BJ)_entropy_at_298_K_J_per_mol_K": 223, "ωB97M-V_Gibbs_energy_at_1_bar_kJ_per_mol": {"298 K": 383, "500 K": 336, "700 K": 289}, "D3(BJ)_dispersion's_part_of_PBE0's_value_kJ_per_mol": 29.7}, "the_broken_bond_in_PBE0-D3(BJ)": {"ligand": "hfac", "binds": "by 2 of its 2 possible donor atoms", "distances_Å": {"Ti–O": [2.091, 2.166]}, "sum_of_those_bonds'_orders": 0.63, "ligand's_intrinsic_charge_e": -0.61, "ligand's_Bader_charge_e": -0.81, "electronic_energy_to_part_the_unrelaxed_fragments_kJ_per_mol": 559, "their_relaxation_afterwards_kJ_per_mol": {"the rest": -58, "the ligand": -35}}, "ceilings_on_the_rate": {"method": "A rough ceiling, as no path was searched: the equilibrium constant, times the rate at which the two products would rejoin if every collision of hard spheres 5 Å across did so, and at most kT/h. A barrier to rejoining, a change of spin or the need to line up makes the real rate lower, perhaps by powers of ten. It's the forward rate alone, in the high-pressure limit, so a small molecule at a reactor's pressure can be far slower, and a surface far faster. The rates aren't checked against measurements, and an error of 10 kJ/mol changes one 8-fold at 300 °C. The methods share their entropies, whose error can be tenfold too, and isn't in the spread.", "200 °C": {"log10_of_the_rate_per_s": {"ωB97M-V": -28.2, "PBE0-D3(BJ)": -28.5, "r²SCAN-D4": -31.2, "ωB97M(2)": -31.9}, "spread_across_methods_in_powers_of_ten": 3.7, "in_ωB97M-V": {"set_by": "the products' parting", "ΔH_kJ_per_mol": 448, "log10_of_the_prefactor_of_exp(−ΔH/RT)_per_s": 21.3}}, "300 °C": {"log10_of_the_rate_per_s": {"ωB97M-V": -19.5, "PBE0-D3(BJ)": -19.8, "r²SCAN-D4": -22.0, "ωB97M(2)": -22.6}, "spread_across_methods_in_powers_of_ten": 3.1, "in_ωB97M-V": {"set_by": "the products' parting", "ΔH_kJ_per_mol": 447, "log10_of_the_prefactor_of_exp(−ΔH/RT)_per_s": 21.2}}, "400 °C": {"log10_of_the_rate_per_s": {"ωB97M-V": -13.4, "PBE0-D3(BJ)": -13.6, "r²SCAN-D4": -15.5, "ωB97M(2)": -16.0}, "spread_across_methods_in_powers_of_ten": 2.6, "in_ωB97M-V": {"set_by": "the products' parting", "ΔH_kJ_per_mol": 446, "log10_of_the_prefactor_of_exp(−ΔH/RT)_per_s": 21.2}}}, "species": [{"species": "Ti(NMe2)3(hfac)", "name": "tris(dimethylamido)(hexafluoroacetylacetonato)titanium", "formula": "C11H19F6N3O2Ti", "spin": "singlet", "starts_relaxed": {"by the learned potential": 32, "by DFT, until clearly higher": 2}, "in_PBE0-D3(BJ)": {"bonds_to_the_centre": [{"ligand": "NMe2", "count": 1, "distances_Å": {"Ti–N": 1.871}, "bond_order": 1.06, "relaxed_force_constant_N_per_m": 317, "ligand's_intrinsic_charge_e": -0.22}, {"ligand": "NMe2", "count": 1, "distances_Å": {"Ti–N": 1.901}, "bond_order": 1.04, "relaxed_force_constant_N_per_m": 291, "ligand's_intrinsic_charge_e": -0.26}, {"ligand": "NMe2", "count": 1, "distances_Å": {"Ti–N": 1.889}, "bond_order": 1.07, "relaxed_force_constant_N_per_m": 310, "ligand's_intrinsic_charge_e": -0.25}, {"ligand": "hfac", "count": 1, "binds": "by 2 of its 2 possible donor atoms", "distances_Å": {"Ti–O": [2.091, 2.166]}, "sum_of_those_bonds'_orders": 0.63, "ligand's_intrinsic_charge_e": -0.61}], "angles_degrees": {"N–Ti–N": [99, 101, 107], "N–Ti–O": [86, 95, 118, 132, 161], "O–Ti–O": [77]}, "centre's_charge_e": {"intrinsic": 1.34, "Bader": 2.15}, "dipole_moment_D": 1.87, "highest_filled_level_eV": -6.26, "orbital_gap_eV": 3.65, "zero_point_energy_kJ_per_mol": 822.3, "entropy_at_298_K_J_per_mol_K": 756, "strongest_harmonic_infrared_bands_[cm⁻¹,km/mol]": [[1194, 440], [1239, 581], [1276, 490], [1714, 466], [2981, 512]], "atoms_Å": "Ti 0.000 0.000 0.000; C -1.915 -1.101 1.615; N -0.486 -1.083 1.446; C 0.211 -2.076 2.208; H -2.208 -0.857 2.645; H -2.346 -2.079 1.358; H -2.394 -0.351 0.970; H -0.126 -3.091 1.952; H 1.282 -2.012 2.019; H 0.046 -1.940 3.286; C 0.250 2.908 0.147; N 0.046 1.683 0.883; C -0.134 1.953 2.286; H 1.117 3.458 0.540; H -0.620 3.575 0.224; H 0.429 2.716 -0.910; H -0.304 1.029 2.835; H 0.754 2.444 2.711; H -0.983 2.629 2.458; C 2.350 -1.484 -0.945; N 1.840 -0.279 -0.326; C 2.927 0.598 0.036; H 1.550 -2.177 -1.197; H 2.907 -1.251 -1.863; H 3.045 -2.001 -0.269; H 3.511 0.889 -0.848; H 3.619 0.099 0.728; H 2.555 1.499 0.518; F -2.215 -3.896 -1.787; C -1.624 -3.170 -2.738; F -0.451 -3.736 -3.020; F -2.384 -3.232 -3.832; C -1.414 -1.730 -2.244; O -0.657 -1.633 -1.262; C -2.061 -0.683 -2.899; C -1.843 0.608 -2.446; C -2.515 1.783 -3.169; F -1.593 2.644 -3.602; F -3.239 1.394 -4.219; F -3.324 2.433 -2.331; O -1.135 0.956 -1.473; H -2.699 -0.870 -3.746"}}, {"species": "Ti(NMe2)3", "name": "tris(dimethylamido)titanium", "formula": "C6H18N3Ti", "spin": "doublet", "⟨S²⟩_in_ωB97M-V": 0.754, "starts_relaxed": {"by the learned potential": 32, "by DFT, until clearly higher": 1}, "in_PBE0-D3(BJ)": {"bonds_to_the_centre": [{"ligand": "NMe2", "count": 3, "distances_Å": {"Ti–N": 1.912}, "bond_order": 0.94, "relaxed_force_constant_N_per_m": 294, "ligand's_intrinsic_charge_e": -0.37}], "angles_degrees": {"N–Ti–N": [120]}, "centre's_charge_e": {"intrinsic": 1.12, "Bader": 1.73}, "centre's_intrinsic_spin_population": 1.11, "dipole_moment_D": 0.0, "highest_filled_level_eV": -4.65, "orbital_gap_eV": 4.0, "zero_point_energy_kJ_per_mol": 640.9, "entropy_at_298_K_J_per_mol_K": 517, "strongest_harmonic_infrared_bands_[cm⁻¹,km/mol]": [[599, 210], [991, 456], [1292, 172], [2966, 762], [3002, 274]], "atoms_Å": "Ti 0.000 0.000 0.000; C 2.470 1.646 0.042; N 1.031 1.610 0.056; C 0.455 2.928 0.118; H 2.889 0.636 0.031; H 2.859 2.181 -0.837; H 2.869 2.151 0.934; H 0.750 3.463 1.033; H -0.637 2.882 0.096; H 0.770 3.545 -0.736; C -2.789 -0.985 0.243; N -1.807 -0.005 0.630; C -2.342 0.972 1.542; H -2.372 -1.697 -0.473; H -3.659 -0.514 -0.237; H -3.162 -1.555 1.107; H -2.731 0.500 2.455; H -1.574 1.685 1.849; H -3.170 1.542 1.092; C 1.922 -1.640 -1.560; N 0.781 -1.607 -0.683; C 0.298 -2.927 -0.370; H 1.687 -2.147 -2.507; H 2.773 -2.170 -1.108; H 2.254 -0.629 -1.811; H -0.545 -2.882 0.324; H -0.036 -3.466 -1.269; H 1.077 -3.539 0.106"}}, {"species": "hfac", "name": "the neutral radical of the hexafluoroacetylacetonato ligand", "formula": "C5HF6O2", "smiles": "[O]C(=CC(=O)C(F)(F)F)C(F)(F)F", "spin": "doublet", "⟨S²⟩_in_ωB97M-V": 0.775}], "run_times": ["search over shapes, conformers and spins, with the learned potential OrbMol-v2, 3 runs (14 to 42 atoms): 67 to 788 s each on 4 vCPUs (AMD EPYC).", "PBE0-D3(BJ) relaxations and vibrations, in the DFT code (42 atoms): 1,151 s on 32 vCPUs (Intel Xeon).", "single points in four functionals, with PBE0's charges and bond orders, in the DFT code (42 atoms): 417 s on 32 vCPUs (Intel Xeon).", "PBE0-D3(BJ) relaxations and vibrations, in the DFT code (28 atoms): 239 s on 16 vCPUs (AMD EPYC).", "single points in four functionals, with PBE0's charges and bond orders, in the DFT code (28 atoms): 211 s on 16 vCPUs (AMD EPYC).", "PBE0-D3(BJ) relaxations and vibrations, in the DFT code (14 atoms): 222 s on 8 vCPUs (AMD EPYC).", "single points in four functionals, with PBE0's charges and bond orders, in the DFT code (14 atoms): 73 s on 8 vCPUs (AMD EPYC).", "PBE0-D3(BJ) single points of the two unrelaxed fragments, in the DFT code (28 atoms): 27 s on 16 vCPUs (AMD EPYC)."]}